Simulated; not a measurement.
{"formula": "VCuZn", "space_group": "I4mm", "property": "magnetic ground state among collinear orders", "method": {"name": "r²SCAN", "program": "dft", "known_error": "On metals of V to Ni other than oxides and halides in our tests, it told rightly whether a magnet has a net moment or is an antiferromagnet in 82 of 96, made strong magnets' net moments 14% too large on average, and gave moments to 13 of 22 that have no magnetic order. Its competing phases and elements may have used any of our builds. Put on one zero, their energies agreed within 0.13 meV per atom in nine of ten, but about one magnetic run in fifty ended in another state."}, "notes": ["The moments are spins alone, and a site's is that within a sphere whose radius is about 0.4 of its atom's shortest bond.", "Plain r²SCAN's moments in the antiferromagnetic metals that we tested were about right where the measured ones are large, but 1 to 2 μB too high where those are about 2 μB or less. Plain r²SCAN also gives moments, small or large, to many metals that have no magnetic order.", "r²SCAN's large moments on V made several metals' volumes over 5% too large in our tests."], "caution": "Some of these results are doubtful; see the notes after them.", "values": {"magnetic_order": "antiferromagnetic", "kind_of_order_is_decided_in_this_method": true, "net_moment_μB_per_formula_unit": 0.0, "site_moments_μB": {"V": [1.65, -1.65]}, "list_of_orders": [{"order": "the ground state's order (spins opposed in all of the V–V pairs at 2.67 Å)", "energy_meV_per_magnetic_atom": -150}, {"order": "spins opposed in half of the V–V pairs at 2.67 Å", "energy_meV_per_magnetic_atom": -69}, {"order": "no moments", "energy_meV_per_magnetic_atom": 0}]}, "structure": {"cell": {"a": 2.672, "c": 10.988}, "sites": [["V", "2a", 0, 0, 0], ["Cu", "2a", 0, 0, 0.3326], ["Zn", "2a", 0, 0, 0.6767]], "relaxed_in": "r²SCAN", "starting_structure": "a calculated one from the Alexandria database"}, "ground_state": {"method": "r²SCAN", "program": "dft", "energy_above_hull_meV_per_atom": 21}, "notes_on_the_results": {"notes": ["By their coarse meshes of k-points, the list's energies can be several meV off.", "Spins are opposed in all of the V–V pairs at 2.67 Å and in none at 3.78 Å. The spins form alternating (110) layers, 1.9 Å apart. Only some starts reach its moments, and DFT often gives such a metal moments that the real one lacks, so this one's may not be real.", "This is the lowest state found from 11 collinear starts. The list's distances and energies, per V, are from rougher runs with fewer k-points, on one structure close to the final one. With the two compared states relaxed and with the full k-points, this state lies 129 meV per V below the state without moments.", "In its magnetic order, a distortion strains the crystal by up to 0.3%, which is averaged out in the structure that is given."]}}